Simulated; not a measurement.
{"formula": "Ca3Ti2Si3O12", "space_group": "Ia-3d", "property": "orbital make-up of the electronic states", "method": {"name": "r²SCAN+U (U = 1.4 eV on Ti), with Löwdin's projections of the states", "program": "our DFT code", "known_error": "In our tests on eleven compounds of Cr to Ni, VASP's U, which acts on other orbitals than our DFT code's, gave the d states 1 to 9 points more of the valence edge, in one made the lowest empty state another band's, and moved the d states' centre up by up to 0.4 eV and the anion's p down by up to 0.6 in the five where those were compared, while another choice of orbitals often changes a share by 10 to 60% of itself."}, "notes": ["Our DFT code projects the states on free atoms' orbitals, made orthogonal by Löwdin's method, and our own script averages over energy, so counts and shares are approximate.", "A shell's centre is the mean energy of the middle 80% of its filled states, over all its element's atoms, and its marks are the means around their 10% and 90% points. Its count includes its share of the bonds, so a formally empty shell has one too.", "What a shell has below the lowest energy that is counted, as in the 2s bands of N, O and F, is left out, so its count can be short.", "Energies are from the valence-band top, and states are counted down to −12 eV. A shell may have gaps between its marks, so its centre is a mean and needn't be a level. Weight in a distant band can pull a mark far out, and the centre too.", "The U lowers the filled states of the shell that it acts on and raises the empty ones, so these figures depend on its size.", "The shares of the highest filled and the lowest empty state are means over any states that are degenerate with them. Those within 0.3 eV can differ, since a flatter band nearby can outweigh that state.", "The rest of the states lies in shells that aren't named, such as most elements' outer s, or in no orbital, as between the atoms. Most metals' empty p shells aren't projected on, so their neighbours' counts and shares take in part of that weight.", "The empty d shell of Ca is projected on for the shares, and not for the counts.", "The d shell of Ca is wide enough to take in part of the neighbours' states, so its weight in the filled states can be too high.", "The remaining notes are on the crystal's structure and ground state.", "r²SCAN+U can choose the wrong magnetic order, or give one to a crystal that really has none.", "A U can give moments to a compound with one d electron that really has none, as it does the metal SrVO₃, and VO₂, whose ions really pair."], "caution": "The crystal's structure or ground state is in some doubt; see the notes after the results.", "values": {"filled_shells": {"Ti 3d": {"electrons_per_atom": 2.1, "centre_eV": -3.33, "lower_mark_eV": -7.2, "upper_mark_eV": 0.0}, "Si 3p": {"electrons_per_atom": 0.9, "centre_eV": -6.69, "lower_mark_eV": -7.4, "upper_mark_eV": -5.0}, "O 2p": {"electrons_per_atom": 5.2, "centre_eV": -5.02, "lower_mark_eV": -7.5, "upper_mark_eV": -3.3}}, "shares_within_0.3_eV_of_the_valence_band_top_percent": {"Ti 3d": 83, "O 2p": 13, "Si 3p": 1, "Ca 3d": 1, "the rest": 3}, "shares_within_0.3_eV_of_the_conduction_band_bottom_percent": {"Ti 3d": 86, "O 2p": 9, "Ca 3d": 2, "Si 3p": 1, "the rest": 2}, "shares_of_the_highest_filled_state_percent": {"Ti 3d": 82, "O 2p": 15, "Si 3p": 2, "the rest": 1}, "shares_of_the_lowest_empty_state_percent": {"Ti 3d": 88, "O 2p": 7, "Ca 3d": 1, "Si 3p": 1, "the rest": 2}}, "structure": {"cell": {"a": 12.166}, "sites": [["Ca", "24c", 0.125, 0, 0.25], ["Ti", "16a", 0, 0, 0], ["Si", "24d", 0.375, 0, 0.25], ["O", "96h", 0.0403, 0.0485, 0.6567]], "relaxed_in": "r²SCAN+U (U = 1.4 eV on Ti)", "starting_structure": "a calculated one from the Materials Project"}, "ground_state": {"method": "r²SCAN+U", "program": "our DFT code", "energy_above_hull_meV_per_atom": 0, "magnetic_order": "antiferromagnetic", "kind_of_order_is_decided_in_this_method": false}, "notes_on_the_results": {"notes": ["The remaining notes are on the crystal's structure and ground state.", "The magnetic order is undecided, since the lowest states are too close to rank with confidence.", "The gap depends on the order: in r²SCAN+U and on the same k-points, another state, with a net moment of 0.5 μB per formula unit, has a gap that is 0.06 eV narrower.", "The electrons with a U may settle in several states, and this is the lowest that a search found in this cell."]}, "run_times": {"this_property": ["Our DFT code, r²SCAN+U single point with density of states, 2 runs (80 atoms, 3×3×3 k-mesh, 7×7×7 k-mesh for the density of states, spin-polarised): 3.5 to 6.0 min each on 16 vCPUs.", "Of these, the runs added for the analysis of the shells (methods run: r²SCAN+U) used 96 vCPU-minutes.", "Of these, the runs added for the analysis of the band edges (methods run: r²SCAN+U) used 56 vCPU-minutes.", "A calculation may also rest on runs that weren't added for it."]}}